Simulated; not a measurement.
{"formula": "K2Na4Fe2O5", "space_group": "P4_2/mnm", "property": "refractive index and optical absorption", "method": {"name": "r²SCAN+U by independent particles, moved to HSE06's gap, without excitons, local fields, phonons or spin–orbit coupling", "program": "dft", "known_error": "We have no test on magnets, and in our tests on 54 other crystals with direct gaps over 1.2 eV, it missed the refractive index measured below the gap by 3% on average."}, "notes": ["In a magnet one shift for all transitions is crude, and those within an ion's own shell, which colour many such crystals, are missing.", "The onsets share the error of HSE06's gap. In our tests on 44 magnetic insulators of 3d metals, HSE06 missed the measured gap, mostly an edge of absorption, by 0.7 eV on average, and was usually too wide.", "The remaining notes are on the crystal's structure and ground state.", "In our tests on oxides, the gap in r²SCAN with a U missed measured ones by 0.5 eV on average, and was about as often too wide as too narrow.", "r²SCAN+U can choose the wrong magnetic order, or give one to a crystal that really has none."], "caution": "Some of these results are doubtful; see the notes after them.", "values": {"refractive_index_at_long_wavelengths": 1.77, "electronic_permittivity": 3.13, "refractive_index_at_589_nm": 1.84, "refractive_index_at_589_nm_by_polarisation": {"across c": 1.85, "along c": 1.81}, "birefringence_at_long_wavelengths": 0.017, "birefringence_at_589_nm": 0.034, "abbe_number": 14, "onset_of_direct_absorption_at_1_per_μm_eV": 3.29, "onset_above_band_gap_eV": 0.31, "onset_of_direct_absorption_at_10_per_μm_eV": 4.01, "direct_absorption_at_589_nm_per_μm": 0, "efficiency_of_an_ideal_solar_cell_0.5_μm_thick_by_direct_absorption_percent": 2.3}, "structure": {"cell": {"a": 6.365, "c": 10.355}, "sites": [["K", "4f", 0.3101, 0.3101, 0], ["Na", "4d", 0, 0.5, 0.25], ["Na", "4e", 0, 0, 0.2228], ["Fe", "4g", 0.2088, 0.7912, 0], ["O", "2a", 0, 0, 0], ["O", "8j", 0.2118, 0.2118, 0.3358]], "relaxed_in": "r²SCAN+U (U = 2.5 eV on Fe)", "starting_structure": "a calculated one from the Materials Cloud three-dimensional crystals database, as copied in the data set Massive Atomic Diversity"}, "ground_state": {"method": "r²SCAN+U", "program": "dft", "energy_above_hull_meV_per_atom": 17, "magnetic_order": "antiferromagnetic"}, "notes_on_the_results": {"notes": ["Every transition is moved up by 0.68 eV, which makes the least direct gap 3.14 eV, as in HSE06. The band gap in HSE06 is 2.98 eV, and without phonons nothing is absorbed between the two.", "The transition across r²SCAN+U's least direct gap, at Γ, is weak: its Kane energy 2|p|²/m is 0.24 eV, as a mean over polarisations (0.36 across c and 0.00 along c). The first transition at that point whose mean Kane energy is 1 eV or more lies 2.18 eV higher.", "Some polarisation reaches 1 per μm at 3.17 eV, and at 3.33 eV all of them do, a spread of 0.16 eV. By axis, it is first reached at 3.25 eV across c and 3.31 eV along c.", "Up to 10 eV, the mean ε₂, smoothed by 0.1 eV, has 5 peaks, of which the lowest in energy and the most prominent are 2.2 at 4.2 eV, 2.5 at 5.2 eV, 4.0 at 6.8 eV and 2.5 at 8.1 eV.", "Sunlight (AM1.5G) offers 2.0 mA/cm² above the band gap of 2.98 eV, of which a film 500 nm thick on a mirror, with no reflection at its front, absorbs 0.9 by direct transitions. With only the radiative loss of a perfect absorber with that gap, a film's efficiency would be 2.3%.", "The order of its spins splits polarisations that the given structure makes alike, so the spread of the onsets is unsure, and the birefringence may owe something to that order.", "The remaining notes are on the crystal's structure and ground state.", "The lowest calculated mixture of competing phases rests on the fitted energy of Fe, with which that metal's compounds are usually off by 0.1 eV for each of its atoms, and seldom by over 0.3. Alloys and other metal-rich compounds of Fe are left out in r²SCAN+U, and one of them might lower the mixture."]}, "run_times": {"this_property": ["HSE06 single point with band energies (26 atoms, 18 k-points, bands at 6 k-points, spin-polarised): 75 s on 16 vCPUs (AMD EPYC).", "r²SCAN+U single point with independent-particle optics (26 atoms, 96 k-points, 48-point k-mesh for the optics, 222 bands, k·p interpolation between the k-points, spin-polarised): 1.8 min on 16 vCPUs (AMD EPYC).", "r²SCAN+U single point with independent-particle optics (26 atoms, 96 k-points, 1 k-point for the optics, 59 empty bands, spin-polarised): 93 s on 16 vCPUs (AMD EPYC).", "Together these used 73 vCPU-minutes."]}}